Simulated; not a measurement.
{"formula": "Sm2ThS5", "space_group": "Pnma", "property": "orbital make-up of the electronic states", "method": {"name": "r²SCAN, with Löwdin's projections of the states", "program": "our DFT code", "known_error": "In our tests on 61 crystals, our DFT code and VASP agreed within 0.05 eV on a centre and 1 point on a share nine times in ten, but another choice of orbitals often changes a share by 10 to 60% of itself, and typically moves a centre by 0.1 eV, or by 0.3 for an early metal's d and 0.7 for a metal's p."}, "notes": ["Our DFT code projects the states on free atoms' orbitals, made orthogonal by Löwdin's method, and our own script averages over energy, so counts and shares are approximate.", "A shell's centre is the mean energy of the middle 80% of its filled states, over all its element's atoms, and its marks are the means around their 10% and 90% points. Its count includes its share of the bonds, so a formally empty shell has one too.", "The shares of the highest filled and the lowest empty state are means over any states that are degenerate with them. Those within 0.3 eV can differ, since a flatter band nearby can outweigh that state.", "In reality the 5f states of Th are much changed by spin–orbit coupling and by correlation, which are left out, so their figures are only a rough guide.", "The rest of the states lies in shells that aren't named, such as most elements' outer s, or in no orbital, as between the atoms. Most metals' empty p shells aren't projected on, so their neighbours' counts and shares take in part of that weight.", "The d shells of Sm and Th are wide enough to take in part of the neighbours' states, so their weight in the filled states can be too high.", "The f shell of Th is empty in the free atom, so its count is mixed in from other states, and its weight in the filled states depends much on the projection.", "r²SCAN puts the empty f levels of Th too low, so their share of the lowest empty states can be too high.", "These states are calculated without spin–orbit coupling, which would split Th 5f and Th 6d.", "The remaining notes are on the crystal's structure and ground state.", "Sm is calculated as trivalent, with its 4f electrons held in the core, so their moment and levels are left out. Its PAW file is pslibrary's, regenerated with an added f projector that was set by agreement with VASP.", "Sm's empty 4f level may really lie below the conduction band, and narrow the gap.", "The gap in r²SCAN is typically 20 to 30% too narrow, by our tests.", "The ground state's values with spin–orbit coupling are our DFT code's without it, plus the changes that VASP finds in r²SCAN, since our DFT code can't add it with our PAW files that hold 4f electrons in the core."], "values": {"filled_shells": {"Sm 5d": {"electrons_per_atom": 1.8, "centre_eV": null, "lower_mark_eV": null, "upper_mark_eV": -1.1}, "Th 6d": {"electrons_per_atom": 2.3, "centre_eV": null, "lower_mark_eV": null, "upper_mark_eV": -1.1}, "Th 5f": {"electrons_per_atom": 0.7, "centre_eV": -1.51, "lower_mark_eV": -5.3, "upper_mark_eV": -0.3}, "S 3p": {"electrons_per_atom": 4.6, "centre_eV": -2.08, "lower_mark_eV": -3.7, "upper_mark_eV": -0.6}}, "shares_within_0.3_eV_of_the_valence_band_top_percent": {"S 3p": 86, "Th 5f": 6, "Sm 5d": 3, "Th 6d": 2, "the rest": 3}, "shares_within_0.3_eV_of_the_conduction_band_bottom_percent": {"Sm 5d": 70, "S 3p": 9, "Th 5f": 6, "Th 6d": 5, "the rest": 8}, "shares_of_the_highest_filled_state_percent": {"S 3p": 89, "Th 5f": 5, "Th 6d": 2, "Sm 5d": 1, "the rest": 3}, "shares_of_the_lowest_empty_state_percent": {"Sm 5d": 73, "S 3p": 9, "Th 5f": 6, "Th 6d": 4, "the rest": 9}}, "structure": {"cell": {"a": 12.027, "b": 8.163, "c": 7.53}, "sites": [["Sm", "8d", 0.1791, 0.0013, 0.0139], ["Th", "4c", 0.4911, 0.25, 0.0777], ["S", "4c", 0.2179, 0.25, 0.2958], ["S", "4c", 0.3145, 0.25, 0.8246], ["S", "4c", 0.4993, 0.25, 0.4613], ["S", "8d", 0.1034, 0.0435, 0.6603]], "relaxed_in": "r²SCAN", "starting_structure": "a calculated one from the Materials Project"}, "ground_state": {"method": "r²SCAN", "program": "our DFT code", "energy_above_hull_meV_per_atom": 9, "magnetic_order_without_4f_moments": "none"}, "notes_on_the_results": {"notes": ["Part of Sm 5d lies far down, among the s bands, which pull its lower mark down to −10.9 eV, and can pull its centre too, which comes out at −3.25 eV, so neither is given as a value.", "Part of Th 6d lies far down, among the s bands, which pull its lower mark down to −11.7 eV, and can pull its centre too, which comes out at −3.89 eV, so neither is given as a value.", "Energies are from the valence-band top, and states are counted down to −12 eV, or −17 for Sm 5d, Th 6d and S 3p. A shell may have gaps between its marks, so its centre is a mean and needn't be a level. Weight in a distant band can pull a mark far out, and the centre too."]}, "run_times": {"this_property": ["Our DFT code, r²SCAN single point with density of states (32 atoms, 36 k-points, 280-point k-mesh for the density of states): 97 s on 16 vCPUs (AMD EPYC)."]}}